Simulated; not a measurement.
{"formula": "ThC", "space_group": "Fm-3m", "property": "electron–phonon coupling and superconductivity", "method": {"name": "Harmonic phonons and their coupling to the electrons by linear response in r²SCAN, without spin–orbit coupling, and then the isotropic Eliashberg equations, with an assumed μ* of 0.13, the conventional value (arXiv:cond-mat/9604124), which we take at the phonons' root mean square energy", "program": "dft", "known_error": "In our tests on 39 superconductors it gave 0.3 to 5.5 times the measured transition temperature, and typically 1.3 times, on 20 its λ was typically 1.5 times the value inferred from experiment, and a few metals that hardly superconduct, or don't, got transitions of up to 12 K."}, "notes": ["The mesh of phonons stands for a supercell 15 Å wide. The electrons' smearing of 0.4 eV, with which the phonons were calculated, can hide a weak charge-density wave. For the sums over the Fermi surface, the phonons and their coupling were interpolated onto a much denser mesh.", "Spin–orbit coupling is left out, which may matter with Th.", "Our own script gets the gap at 0 K, which is Δ and not 2Δ, from the isotropic transition by Mitrović's fit, the coherence length from that gap, and the penetration depth from λ and the plasma energy, as means over directions for a crystal without defects."], "caution": "Some of these results are doubtful; see the notes after them.", "structure": {"cell": {"a": 5.364}, "sites": [["Th", "4a", 0, 0, 0], ["C", "4b", 0.5, 0.5, 0.5]], "relaxed_in": "r²SCAN", "starting_structure": "a calculated one from the Materials Project"}, "values": {"electron_phonon_coupling_lambda": 0.7, "lambda_by_the_element_that_moves": {"Th": 0.18, "C": 0.52}, "three_lowest_branches_share_of_lambda_percent": 24, "most_strongly_coupled_share_of_the_zone_that_gives_half_of_lambda_percent": 16, "superconducting_temperature_K": 5.9, "superconducting_temperature_at_other_mu_star_K": {"0.10": 8.1, "0.16": 4.1}, "superconducting_temperature_anisotropic_K": 7.6, "superconducting_temperature_by_mcmillans_formula_K": 6.6, "superconducting_temperature_by_allen_and_dynes_formula_K": 6.9, "superconducting_gap_meV": 0.91, "gap_spread_percent": 100, "london_penetration_depth_nm": 75, "coherence_length_nm": 63, "sommerfeld_coefficient_with_phonon_enhancement_mJ_per_K2_per_mol_of_formula_units": 3.2, "states_of_both_spins_at_fermi_level_per_eV_per_atom": 0.4, "plasma_energy_eV": 3.4, "root_mean_square_fermi_speed_1e6_m_per_s": 0.47, "coupling_weighted_logarithmic_mean_phonon_energy_meV": 21, "coupling_weighted_root_mean_square_phonon_energy_meV": 28, "lambda_times_mean_square_phonon_energy_meV2": 560, "phonon_energy_below_which_half_of_lambda_lies_meV": 28, "highest_phonon_energy_meV": 62}, "measured": ["Measured: Sommerfeld coefficient 1.46 mJ/(K²·mol of atoms)."], "ground_state": {"method": "r²SCAN", "program": "dft", "energy_above_hull_meV_per_atom": 0, "magnetic_order": "none"}, "notes_on_the_results": {"notes": ["The anisotropic transition temperature is from equations that let the gap vary over the Fermi surface, and follow the density of states away from the Fermi level. At a quarter of that temperature, the middle 90% of the states at the Fermi level have gaps of 0.43 to 1.43 meV, a spread of 103% of their mean. Those gaps fall into two groups, with about 40% of the states near 0.50 and the rest near 1.26 meV.", "The isotropic gap and coherence length may be far off in a crystal with two groups of gaps.", "With an eighth of the points on the mesh for the Fermi surface, λ comes out 2% lower, and the transition 0.2 K lower. The full mesh's density of states is within 3% of the converged one. The phonons' own mesh wasn't refined.", "The remaining notes are on the crystal's structure and ground state.", "Spin–orbit coupling takes the ground state's density of states at the Fermi level from 0.40 to 0.53 per eV per atom."]}, "run_times": {"this_property": ["r²SCAN single point (2 atoms, 6×6×6 k-mesh): 7 s on 4 vCPUs (AMD EPYC 7R43).", "r²SCAN relaxation, 2 runs (2 atoms, 3 steps): 6 s (5,488 k-points) and 8 s (13×13×13 k-mesh) on 4 vCPUs (Intel Xeon).", "r²SCAN DFPT electron–phonon coupling with its ground state, Boltzmann resistivity and Eliashberg equations (2 atoms, 12×12×12 k-mesh, 4×4×4 q-mesh, 32×32×32 fine k- and q-mesh): 70 s on 16 vCPUs (AMD EPYC).", "Together these used 20 vCPU-minutes."]}}